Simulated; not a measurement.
{"formula": "NaDySiO4", "space_group": "Pnma", "property": "band gap", "method": {"name": "HSE06, without phonons or spin–orbit coupling", "program": "our DFT code"}, "notes": ["Real 4f levels can lie within the gap, and absorb light below it.", "Coordinates of k are in the reciprocal axes of the conventional cell.", "The remaining notes are on the crystal's structure and ground state.", "Dy is calculated as trivalent, with its 4f electrons held in the core, so their moment and levels are left out. Its PAW file is pslibrary's, regenerated with an added f projector that was set by agreement with VASP."], "caution": "The crystal's structure or ground state is in some doubt; see the notes after the results.", "structure": {"cell": {"a": 11.159, "b": 6.404, "c": 5.125}, "sites": [["Na", "4a", 0, 0, 0], ["Dy", "4c", 0.2197, 0.25, 0.4997], ["Si", "4c", 0.4007, 0.25, 0.0628], ["O", "4c", 0.0375, 0.25, 0.3305], ["O", "4c", 0.3876, 0.25, 0.7498], ["O", "8d", 0.1709, 0.5519, 0.7024]], "relaxed_in": "r²SCAN", "starting_structure": "a guess, made by putting other elements into another crystal's structure, and relaxing or resizing it with learned potentials"}, "values": {"band_gap_eV": 6.02, "gap_type": "indirect", "valence_top_at": "zone-boundary point k = (0.5, 0, 0.5)", "conduction_bottom_at": "Γ", "least_direct_gap_eV": 6.19, "least_direct_gap_at": "Γ"}, "ground_state": {"method": "r²SCAN", "program": "our DFT code", "energy_above_hull_meV_per_atom": 0, "band_gap_eV": 4.92, "magnetic_order_without_4f_moments": "none"}, "notes_on_the_results": {"notes": ["The remaining notes are on the crystal's structure and ground state.", "Learned potentials relaxed some other structures of this formula and put them higher, and DFT didn't calculate them, so one may still be lower."], "on_the_method": {"known_error": "In our tests on 19 crystals other than halides to which it gave over 6 eV, HSE06 missed the measured gap, mostly an edge of absorption, by 0.65 eV on average, and was usually too narrow."}}, "run_times": {"this_property": ["Our DFT code, HSE06 single point with band energies (28 atoms, 18 k-points, bands at 6 k-points): 3.1 min on 16 vCPUs (Intel Xeon)."]}}